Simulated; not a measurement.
{"formula": "Ca(AsF6)2", "space_group": "P-4m2", "property": "dielectric response", "method": {"name": "r²SCAN perturbation theory for the field, and r²SCAN+rVV10 finite displacements for the vibrations, at 0 K", "program": "dft", "known_error": "In our tests against measurements, in r²SCAN, electronic permittivities of main-group and closed-shell compounds were typically 4% too high (65 crystals)."}, "notes": ["The indices and the reflectance, at normal incidence, hold well below the gap and above the vibrations, and the polarisability is by Clausius and Mossotti's relation. A single permittivity is a mean over directions, and the single index and the reflectance follow from the mean electronic permittivity. The principal indices are listed lowest first, and the birefringence is their spread.", "Tensors have x along a and y in the plane of a and b, and a Born tensor is that of the atom at its site's listed position, with a row for each direction of the field. An element's sites are numbered in the structure's order.", "The listed frequencies are harmonic, at Γ and transverse, with each degenerate set given once, and a negative one is imaginary. Stability away from Γ wasn't calculated.", "The remaining notes are on the crystal's structure and ground state.", "The gap of a halide in r²SCAN+rVV10 is typically 25 to 35% too narrow, by our tests."], "caution": "Some of these results are doubtful; see the notes after them.", "values": {"static_permittivity": null, "electronic_permittivity": 1.93, "ionic_permittivity": null, "refractive_index": 1.39, "principal_refractive_indices": [1.389, 1.392, 1.392], "birefringence": 0.003, "reflectance_below_the_gap": 0.027, "electronic_polarisability_Å3_per_formula_unit": 11.8, "static_permittivity_tensor": null, "electronic_permittivity_tensor": [[1.94, 0, 0], [0, 1.94, 0], [0, 0, 1.93]], "born_charges_e": [{"site": "Ca", "mean": 2.33, "tensor": [[2.38, 0, 0], [0, 2.38, 0], [0, 0, 2.24]]}, {"site": "As", "mean": 3.71, "tensor": [[3.44, 0, 0], [0, 4.01, 0], [0, 0, 3.69]]}, {"site": "F1", "mean": -0.88, "tensor": [[-0.55, 0, 0], [0, -1.0, 0], [0, 0, -1.1]]}, {"site": "F2", "mean": -0.72, "tensor": [[-0.5, 0, 0], [0, -0.56, 0], [0, 0, -1.1]]}, {"site": "F3", "mean": -0.82, "tensor": [[-0.79, 0.24, 0.01], [0.23, -1.01, -0.16], [-0.02, -0.13, -0.65]]}], "infrared_active_frequencies_cm-1": [-77, 65, 91, 128, 194, 219, 257, 354, 367, 371, 382, 388, 408, 582, 667, 685, 701, 759], "permittivity_that_each_adds": null, "other_optical_frequencies_cm-1": [-48, -39, 106, 241, 246, 376, 413, 539, 570, 571, 676, 770], "highest_polar_longitudinal_frequency_cm-1": 793}, "structure": {"cell": {"a": 5.281, "c": 7.47}, "sites": [["Ca", "1a", 0, 0, 0], ["As", "2g", 0, 0.5, 0.2522], ["F", "2g", 0, 0.5, 0.0123], ["F", "2g", 0, 0.5, 0.4778], ["F", "8l", 0.2269, 0.2619, 0.2347]], "relaxed_in": "r²SCAN+rVV10", "starting_structure": "a calculated one from the Materials Project"}, "ground_state": {"method": "r²SCAN+rVV10", "program": "dft", "energy_above_hull_meV_per_atom": 42, "magnetic_order": "none"}, "notes_on_the_results": {"notes": ["The static permittivity is too unsure to count as a result. A vibration at Γ is imaginary, at 77i cm⁻¹, so in r²SCAN+rVV10 the crystal would distort, unless zero-point motion or heat holds it. The ions' response holds only at a minimum. Moving the atoms along the vibration at 77i cm⁻¹ would lower the space group to Pm or C2, or further, depending on how its components are combined. From the electrons and the real vibrations alone, the static permittivity would be 5.35 in the plane of a and b and 3.39 along c, with a mean of 4.70. That leaves out a polar vibration that came out imaginary or at zero, so a real crystal's value may be far higher for a field along that vibration's dipole.", "The lowest optical vibration's kinetic energy is 96% F, and the highest one's 75% F and 25% As.", "By site, the lowest vibration's kinetic energy is 46% F3, 27% F1 and 23% F2.", "The remaining notes are on the crystal's structure and ground state.", "The crystal lies 42 meV per atom above another structure of this formula, one built by analogy with a form of MnAs₂F₁₂, in space group I-42d."]}, "run_times": {"this_property": ["r²SCAN+rVV10 finite-difference Γ-point phonons with their ground state (15 atoms, 75 k-points): 53 s on 16 vCPUs (AMD EPYC).", "r²SCAN DFPT permittivity and Born charges with their ground state (15 atoms, 75 k-points, further k-points of its own for the field's response): 9 s on 16 vCPUs (AMD EPYC).", "Together these used 17 vCPU-minutes."]}}